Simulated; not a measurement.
{"film": "amorphous In–Ga–Zn oxide (In:Ga:Zn = 3:1:1)", "defect": "two H in an oxygen vacancy", "method": "Plane-wave PAW DFT in VASP 6.6.1, with the potentials In_d, Ga_d_GW, Zn, O and H, at 450 eV, in a periodic amorphous cell of about 72 metal atoms, made self-consistent at the one k-point (¼, ¼, ¼). Each run begins with a rough one in PBEsol, which in a charged cell gives a BRMIX warning, as it starts from neutral atoms. Every run is a single point at a structure that r²SCAN relaxed in our DFT code, in a cell that a learned potential had quenched. A defect's structure is a minimum from a search about one site. It needn't be the lowest there, nor its charge the stable one. The cell has one defect for about 100 O, and a uniform background cancels any charge. Its O are matched to the perfect film's by the least movement, which also names any vacant site, and a distance from the defect is from the nearest of that site and its H. r²SCAN and LAK are meta-GGAs, and HSE06 is a screened hybrid. A quadrupole coupling, as NMR sees it, is C_Q = eQV_zz/h, where V_zz is the largest principal value in size of the electric field gradient at the nucleus, with the atoms at rest and no spin. η is that tensor's asymmetry, from 0 to 1, and near 1 the sign of C_Q means little. Q is 2.85783 for ²H, −25.58 for ¹⁷O, 772 for ¹¹⁵In, 107 for ⁷¹Ga and 122 for ⁶⁷Zn, in mb (Pyykkö, Mol. Phys. 116, 1328, 2018), the last good to 8%. The cores are frozen, so their polarisation is left out. The atoms described are any H, any hydroxyl's O, the nearest metal to any H on metal and, where electrons are trapped, the nearby metal or pair of metals whose spheres gain most s electrons in r²SCAN. Beside an H, those must also match the metals that hold the electrons in our DFT code. If that leaves no O or no metal, the most changed one is added, which is that within 4 Å whose 1s level the defect moves most, up or down. In, Ga and Zn count as bonded to O within 2.65, 2.35 and 2.5 Å, and to H within 2.45, 2.2 and 2.25, and H to O within 1.3.", "film's_making": "The film is modelled by 8 cubic, periodic and stoichiometric cells of 168 atoms, with no surface and no hydrogen of their own. A learned potential cooled each from a melt, at 10 K/ps from 1,900 to 700 K, at no pressure. r²SCAN relaxed the cells to zero pressure, though a cube keeps a shear stress of about 1 GPa, and aged them: it put a vacancy (neutral, and +2) or a proton at each O, or a hydride beside each metal atom, relaxed, undid that and relaxed again, and kept any form that was over 0.04 eV lower with no O–O or metal–metal bond. A wider search can still find lower ones. A sputtered or ALD film isn't made so, and its structure may differ.", "known_errors": "Against PySCF's r²SCAN with all electrons in 11 small molecules, the gradients at In, Ga and Zn were on average 10 to 12% too small with the usual potentials, and 2 to 4% with semicore ones, which free the next s and p shells. With either they were about 4% too small at O, and 3% too large at H. In four cells of amorphous InGaZnO₄, semicore potentials raised In's by 10%, Ga's by 9% and Zn's by 4%. No value here is corrected for that. In five defects' cells with the usual potentials, a cutoff of 600 eV or four k-points moved an element's in r²SCAN by under 1% on average. No larger cell was tried, and no second code has repeated a film.", "lab_check": "Against seven measured couplings of Zn, Ga and O in crystalline oxides and hydroxides, r²SCAN's median miss was 20%, which misses our bar of 15%, LAK's 20% and HSE06's 18%. r²SCAN's were 20 to 26% too small at three Ga, 43% at the one Zn, and up to 17% too large at three O. With semicore potentials, which we tried afterwards, its median miss was 18%. We found none at In or H, or in a film.", "series": "Quadrupole couplings: pairs of H in oxygen vacancies in amorphous In–Ga–Zn oxide (In:Ga:Zn = 3:1:1)", "cell": {"name": "cell 8, site 148", "atoms_with_no_defect": "In42 Ga14 Zn14 O98", "side_Å": 12.97, "film's_density_g/cm³": 6.27}, "charge": "+2", "hydrogen_is": "one H on metal and a hydroxyl", "metals_about_the_vacant_site_in_the_perfect_film": "InGa2", "atoms_within_4_Å_of_the_defect_or_described_below,_by_their_numbers_in_this_cell,_xyz_in_Å": "the vacant site: 0.12 -0.18 -0.42; H 167: 0.00 0.00 0.00; H 168: 1.70 0.46 -0.15; O 90: 2.52 -0.07 -0.25; Ga 50: -1.13 1.04 0.37; O 116: 1.50 2.53 -0.21; Ga 55: -0.59 -0.09 -2.54; O 166: -1.81 -1.06 -1.53; O 150: -1.18 1.73 -1.55; In 36: 3.50 2.32 0.05; O 84: -1.04 0.55 2.34; In 30: 3.01 -0.29 -2.30; In 21: 1.95 -2.13 0.47; O 114: 1.12 0.84 -2.82; O 140: 1.98 -1.20 2.29; O 161: 0.41 -3.22 -0.42; O 141: 0.36 -1.82 -2.98; O 77: -3.02 0.57 0.57; O 133: -1.13 2.81 0.96; O 148: 4.12 1.62 -1.93; O 113: 3.99 1.45 2.01; In 0: 0.54 3.00 -2.01; In 14: 0.81 0.22 3.32; O 132: -1.38 -2.28 2.16; O 153: 3.00 -2.46 -1.43; In 39: -1.21 -2.98 -2.06; In 4: -2.77 -0.78 2.16; Zn 68: -1.10 -3.52 0.82; O 95: 0.96 2.35 3.15; In 34: 0.87 4.06 1.14; In 28: 3.85 -0.51 2.99; O 91: -1.76 0.65 -3.79; Zn 60: -1.09 2.49 2.91", "nuclei": [{"nucleus": "²H of atom 167", "is": "an H on metal", "neighbours_(and_how_many_O_each_metal_has)": "Ga at 1.58 Å (4 O); nearest O at 2.53 and 2.60 Å; H at 1.77 Å", "C_Q_MHz": {"r²SCAN": 0.072, "LAK": 0.075, "HSE06": 0.073}, "η": {"r²SCAN": 0.04, "LAK": 0.05, "HSE06": 0.04}}, {"nucleus": "²H of atom 168", "is": "a hydroxyl's H", "neighbours_(and_how_many_O_each_metal_has)": "nearest O at 0.978 and 2.08 Å; its O has In at 2.12 Å (6 O), In at 2.25 Å (5 O), In at 2.61 Å (6 O); H at 1.77 Å", "C_Q_MHz": {"r²SCAN": 0.259, "LAK": 0.258, "HSE06": 0.26}, "η": {"r²SCAN": 0.01, "LAK": 0.02, "HSE06": 0.02}}, {"nucleus": "¹⁷O of atom 90", "is": "a hydroxyl's O", "neighbours_(and_how_many_O_each_metal_has)": "In at 2.12 Å (6 O), In at 2.25 Å (5 O), In at 2.61 Å (6 O); H at 0.978 Å", "from_the_defect_Å": 0.98, "in_the_perfect_film": "In at 2.10 Å (6 O), In at 2.12 Å (6 O), In at 2.14 Å (5 O)", "moved_from_there_Å": 0.59, "in_the_perfect_film_in_r²SCAN": {"C_Q_MHz": 4.42, "η": 0.47}, "C_Q_MHz": {"r²SCAN": -5.19, "LAK": -5.48, "HSE06": -5.18}, "η": {"r²SCAN": 0.33, "LAK": 0.27, "HSE06": 0.37}}, {"nucleus": "⁷¹Ga of atom 50", "is": "the nearest metal to an H on metal", "neighbours": "O at 1.87, 1.96, 2.03 and 2.04 Å; H at 1.58 Å; nearest metal Zn at 2.93 Å", "from_the_defect_Å": 1.58, "in_the_perfect_film": "O at 1.85, 1.90, 1.97, 2.00 and 2.01 Å; nearest metal Zn at 2.90 Å", "moved_from_there_Å": 0.1, "in_the_perfect_film_in_r²SCAN": {"C_Q_MHz": 22.4, "η": 0.94}, "C_Q_MHz": {"r²SCAN": -29.2, "LAK": -29.3, "HSE06": -29.9}, "η": {"r²SCAN": 0.39, "LAK": 0.38, "HSE06": 0.38}}], "other_atoms_within_4_Å": {"columns": "the atom (and its neighbours), its distance from the defect in Å, C_Q in MHz in the perfect film in r²SCAN, the same here in r²SCAN, LAK and HSE06, and η here in r²SCAN", "rows": ["O 116 (In3) 2.08 4.23 3.33 3.02 3.58 0.43", "Ga 55 (5 O, was 6 O) 2.24 16.8 21.6 21.8 22.3 0.64", "O 166 (InGaZn) 2.40 4.68 3.75 3.48 3.93 0.86", "O 150 (InGa3) 2.57 3.33 2.19 2.10 2.25 0.16", "In 36 (6 O) 2.60 187 326 322 342 0.82", "O 84 (In2GaZn) 2.62 -2.35 -2.76 -2.56 -2.96 0.12", "In 30 (6 O) 2.63 -240 -235 -233 -248 0.43", "In 21 (5 O) 2.67 -179 -274 -271 -290 0.58", "O 114 (In2Ga2) 2.77 1.98 2.71 2.66 2.75 0.40", "O 140 (In3) 2.96 4.37 5.22 4.83 5.51 0.46", "O 161 (In3Zn) 3.05 3.67 3.72 3.43 3.94 0.13", "O 141 (In2Ga, was In3Ga) 3.05 4.02 3.65 3.35 3.89 0.53", "O 77 (InGa2) 3.13 5.79 5.60 5.28 5.82 0.50", "O 133 (In2GaZn) 3.18 2.93 3.29 3.12 3.45 0.62", "O 148 (In4) 3.22 -1.17 1.75 1.65 1.85 0.44", "O 113 (In2GaZn) 3.30 -2.41 -2.09 -2.03 -2.11 0.80", "In 0 (6 O) 3.36 183 156 153 165 0.74", "In 14 (5 O) 3.42 138 176 173 188 0.63", "O 132 (In2Zn) 3.43 5.41 5.04 4.63 5.30 0.04", "O 153 (In4) 3.44 3.09 1.50 1.38 1.61 0.68", "In 39 (6 O) 3.50 156 148 146 155 0.33", "In 4 (5 O) 3.60 88 59 57 63 0.81", "Zn 68 (4 O) 3.77 20.4 -20.1 -20.3 -21.0 0.54", "O 95 (In2Zn3, was InZn3) 3.87 3.66 3.03 2.79 3.19 0.19", "In 34 (7 O, was 6 O) 3.92 -230 -236 -236 -249 0.53", "In 28 (5 O) 3.92 237 233 230 245 0.94", "O 91 (InGa2) 3.95 4.48 3.95 3.76 4.08 0.86", "Zn 60 (5 O) 3.99 -18.4 -18.9 -19.1 -19.9 0.09"]}, "run_times": ["r²SCAN ground state, with core levels and field gradients, in VASP, 2 runs (168 to 169 atoms): 441 to 690 s each on 16 vCPUs (AMD EPYC, Intel Xeon).", "LAK ground state, with core levels and field gradients, in VASP (169 atoms): 616 s on 16 vCPUs (Intel Xeon).", "HSE06 ground state, with core levels and field gradients, in VASP (169 atoms): 3,033 s on 16 vCPUs (AMD EPYC)."]}